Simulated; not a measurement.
{"formula": "ZrIr", "space_group": "Pm-3m", "property": "relaxed structure and ground state", "method": {"name": "vdW-DF-cx", "program": "VASP 6.6.1", "in_general": "The crystal is relaxed with density functional theory in VASP, a plane-wave PAW code, using vdW-DF-cx, a nonlocal van der Waals functional, with spin. DFT starts from a learned potential's guess (PET-MAD or PET-OMat) where that lies near the starting structure, and from the starting structure too where the guess goes far. A few collinear magnetic orders are tried wherever a moment survives, and the relaxation keeps the starting symmetry unless such an order lowers it. All this is at 0 K, for perfectly ordered crystals, without zero-point energy, spin–orbit coupling or a Hubbard U. VASP gives the energies, forces and stresses, and our own optimiser moves the atoms and the cell, with the stress corrected for the finite cutoff."}, "structure": {"cell": {"a": 3.273}, "sites": [["Zr", "1a", 0, 0, 0], ["Ir", "1b", 0.5, 0.5, 0.5]], "relaxed_in": "vdW-DF-cx", "starting_structure": "a calculated one from the Materials Project", "before_relaxation": {"space_group": "Pm-3m", "cell": {"a": 3.317}, "sites": [["Zr", "1a", 0, 0, 0], ["Ir", "1b", 0.5, 0.5, 0.5]]}}, "values": {"volume_Å3_per_atom": 17.54, "density_g_per_cm3": 13.42, "formation_energy_eV_per_atom": -0.791, "band_gap_eV": 0.0, "magnetic_order": "none"}, "notes_on_the_results": {"notes": ["Relaxed ZrIr: space group Pm-3m, 2 atoms in the primitive cell, 17.54 Å³ per atom, 13.42 g/cm³", "Neighbours: Zr has 8 Ir at 2.83 Å and 6 Zr at 3.27 Å. Ir has 8 Zr at 2.83 Å and 6 Ir at 3.27 Å.", "Formation energy: −0.791 eV per atom, from hcp Zr (space group P6_3/mmc) and fcc Ir (space group Fm-3m).", "Magnetism: no moments. No lower state came from starting with parallel or opposed spins.", "Band gap (vdW-DF-cx): none, so it is a metal. The density of states at the Fermi level, averaged over about 0.1 eV, is 0.88 per eV per atom."]}, "run_times": {"this_calculation": ["The learned potential PET-MAD, first guess at the structure, which DFT may not use (2 atoms): 11 s on 4 vCPUs (Intel Xeon).", "VASP, vdW-DF-cx single point, 7 runs (light settings): from 13 s (2 atoms, 1,024 k-points) to 66 s (4 atoms, 512 k-points, spin-polarised) on 16 vCPUs, summing to 3.7 min.", "The learned potential PET-OMat, finite-difference Hessian to precondition DFT's relaxation, 2 runs (2 atoms): 9 to 10 s each on 4 vCPUs (AMD EPYC).", "VASP, vdW-DF-cx relaxation, 2 runs (2 atoms, 3 steps): 42 s (3,456 k-points) and 48 s (1,372 k-points) on 16 vCPUs.", "VASP, vdW-DF-cx single point with band energies (2 atoms, 1,372 k-points, bands at 140 k-points): 24 s on 16 vCPUs (AMD EPYC).", "Together these used 92 vCPU-minutes."]}}